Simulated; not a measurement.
{"formula": "Cu2In2Te3S", "space_group": "C2", "property": "surface energy and band edges", "of": {"face": "(2 0 -1)", "terminations": ["Cu, with S at 0.59 Å beneath it as cut", "Te, with In at 0.79 Å, Te at 1.57 Å and In at 2.34 Å beneath it as cut"]}, "method": {"name": "r²SCAN+rVV10 on a slab, with HSE06 for the band edges that are marked so", "program": "dft", "known_error": "In our tests on ten faces, ionisation energies were on average 0.4 eV off in HSE06 and 0.8 in r²SCAN, and up to 1.1 and 1.7 too low (MgO), and seven faces' affinities 0.3 and 0.4 eV off on average, and up to 0.9 and 1.2; the surface energy is untested."}, "notes": ["The cut breaks 7.4 Cu–Te (2.57 to 2.60 Å) and 2.5 In–S (2.54 Å) bonds per nm², for the two new faces together.", "The slab's two sides differ, so its energy and stress are their means, and any pair of numbers is in the order of the terminations.", "The slab is bare and stoichiometric. A learned potential (PET-OMat) chose its cut and starting positions, from which r²SCAN+rVV10 relaxed it, with its middle held. A reconstruction may have been missed.", "The remaining notes are on the crystal's structure and ground state.", "r²SCAN+rVV10 puts Cu's and Ag's filled d levels too high, so such a compound's gap is typically 0.6 to 1.1 eV too narrow, and can close.", "With spin–orbit coupling a gap in r²SCAN+rVV10 is usually too narrow, so it needn't be nearer the real one than the gap without."], "caution": "Some of these results are doubtful; see the notes after them.", "structure": {"cell": {"a": 13.473, "b": 6.014, "c": 6.04, "beta": 116.6}, "sites": [["Cu", "4c", 0.1131, 0, 0.8351], ["In", "4c", 0.1203, 0.4564, 0.3844], ["Te", "2a", 0, 0.759, 0], ["Te", "4c", 0.2492, 0.7257, 0.7884], ["S", "2b", 0, 0.2036, 0.5]], "relaxed_in": "r²SCAN+rVV10", "starting_structure": "a calculated one from the Open Quantum Materials Database", "slab": {"atoms": 32, "thickness_A": 21.6, "surface_cell": {"a": 6.01, "b": 7.38, "gamma": 66.0}}}, "values": {"mean_surface_energy_J_per_m2": 0.53, "ionisation_energy_eV": [5.07, 4.82], "electron_affinity_eV": [4.65, 4.4], "ionisation_energy_hse06_eV": [5.44, 5.16], "electron_affinity_hse06_eV": [4.45, 4.17], "mean_tensile_surface_stress_averaged_over_directions_N_per_m": -0.1, "outer_atoms_move_out_from_slab_middle_A": [{"Cu": -0.97}, {"Te": 0.05}]}, "ground_state": {"method": "r²SCAN+rVV10", "program": "dft", "energy_above_hull_meV_per_atom": 20, "magnetic_order": "none"}, "notes_on_the_results": {"notes": ["Relaxing moves Cu atoms by up to 1.1 Å, so the values are of a face that has rearranged, and may no longer end as it was cut.", "The values leave out spin–orbit coupling, which takes the crystal's gap from 0.43 to 0.31 eV, and can move both band edges."]}, "run_times": {"this_property": ["The learned potential PET-OMat, first guess at the structure, which DFT may not use (8 atoms): 6 s on 4 vCPUs (Intel Xeon).", "The learned potential PET-OMat, screening and relaxations of candidate slabs, 3 runs (at most 128 atoms): from 73 s (1 face) to 3.8 min (15 faces) on 16 vCPUs, summing to 7.1 min.", "r²SCAN+rVV10 single point, 18 runs: from 19 s (24 atoms, 9 k-points, cell with vacuum) to 5.4 min (64 atoms, 40 k-points, cell with vacuum) on 16 vCPUs, summing to 26 min.", "r²SCAN+rVV10 single point, 3 runs: from 30 s (8 atoms, 140 k-points) to 85 s (16 atoms, 105 k-points) on 4 vCPUs (Intel Xeon), summing to 2.6 min.", "r²SCAN+rVV10 single point (16 atoms, 520 k-points): 7 s on one H100 GPU.", "r²SCAN+rVV10 relaxation in a fixed cell, 6 runs (cell with vacuum): from 30 s (24 atoms, 12 k-points, 5 steps) to 2.7 min (64 atoms, 8 k-points, 7 steps) on 16 vCPUs (AMD EPYC), summing to 7.9 min.", "r²SCAN+rVV10 single point with band energies, 3 runs (cell with vacuum): from 74 s (32 atoms, 20 k-points, bands at 20 k-points) to 3.9 min (64 atoms, 15 k-points, bands at 14 k-points) on 16 vCPUs (AMD EPYC), summing to 6.5 min.", "r²SCAN+rVV10 single point with band energies, 2 runs (8 atoms, bands at 1 k-point): 14 s (75 k-points) and 19 s (5×5×5 k-mesh) on 4 vCPUs (AMD EPYC).", "HSE06 single point with band energies (8 atoms, 75 k-points, bands at 1 k-point): 33 s on 16 vCPUs (AMD EPYC).", "HSE06 single point, 3 runs: from 2.6 min (8 atoms, 75 k-points) to 11 min (24 atoms, 9 k-points, cell with vacuum) on 16 vCPUs, summing to 24 min.", "HSE06 single point (48 atoms, 6 k-points, cell with vacuum): 2.9 h on 32 vCPUs (AMD EPYC).", "Together these used 111 vCPU-hours and 7 s of an H100.", "These runs were for 5 cuts of its faces together."]}}